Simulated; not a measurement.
{"defect": "Ti in place of Hf", "place": "10.6 Å from the electrode's outer plane at interface 1, in the monoclinic HfO₂", "stack": "monoclinic HfO₂(010) between TiN(001) electrodes", "series": ["Ti in place of the oxide's cation, in a stack of monoclinic HfO₂(010) between TiN(001) electrodes, by its depth", "Impurities in place of the oxide's cation in the middle of the oxide, in a stack of monoclinic HfO₂(010) between TiN(001) electrodes, by the element", "Ti in place of the oxide's cation in the middle of the oxide, for monoclinic HfO₂ between electrodes, by the electrode"], "model": "The clean cell has 288 atoms and an area of 107 Å², with sides of 10.6 and 10.7 Å. It repeats the electrode and the oxide with no vacuum, so it's a shorted capacitor with two interfaces, whose outer planes of metal are 21.5 Å apart. The electrode is 5 atomic planes of rock-salt TiN(001). It's strained by +2.5% and −3.0% in the plane, to fit the oxide, which has r²SCAN's lattice. The oxide has its exact formula, with no further oxygen for the electrode. From interface 1 to 2, its planes of 8 cations have 12, 12, 16, 16, 16, 16, 13 and 11 O atoms before, between and after them. The electrode has drawn O outwards, so that the oxide's outer layers are rebuilt and have O vacancies of their own. The learned potential PET-MAD annealed its faces from 2200 K, with springs that kept the electrode whole and the layers from mixing. r²SCAN took the lowest of 3 such stacks, tried 14 local disturbances on it (none of the last round lowered it by over 0.06 eV), and relaxed its atoms and period. It is one model, and a real interface has many structures. ", "method": "Plane-wave PAW DFT, with waves that fade out about a cutoff of 510 eV and end at 561, a shifted 2×2×1 k-mesh and 0.2 eV of Gaussian smearing, extrapolated to none. The meta-GGA r²SCAN and the screened hybrid HSE06 each relaxed all the atoms, and the meta-GGA LAK is a single point on r²SCAN's structures. Each functional's last run had a search for lower electronic states, and a free spin unless a note says otherwise. A hybrid gives the oxide the widest gap of these, and is the least suited to the metal. The learned potential PET-MAD relaxed 14 starts at this site. r²SCAN relaxed 2 of the resulting forms, and then the lowest with its ions moved as for a higher and a lower charge. HSE06 began from r²SCAN's lowest, from any near rival of another charge, and with those moves if a level lay near the Fermi level. Before r²SCAN's lowest form was chosen, another learned potential relaxed 64 distortions of the best so far, which gave no new form to try. The lattice is the clean stack's. Every formation energy includes r²SCAN's step to a 4×4×1 mesh, which is +0.01 eV. The oxide's band edges are its bulk's in the same functional, lined up by the potential at its inner atoms. The cell is neutral, so any charge on the defect comes from the electrodes, whose Fermi level sets it. Every value is for this cell's 9.4 × 10¹³ defects per cm², with no correction to a lone defect. Inside the oxide that density favours smaller charges, lowers a positive defect's levels and raises a negative one's. No value has vibrations or temperature.", "known_errors": "Against 10 measured barriers for electrons, in stacks with stoichiometric interfaces, HSE06 was 1.34 eV off on average (42% of their size), mostly too low. That failed our check, as it did no better between like cases than predicting no change. Against 8 measured barriers for electrons, in stacks with oxidised interfaces, HSE06 was 0.80 eV off on average (25% of their size), mostly too low. That failed our check, as it did no better between like cases than predicting no change. A defect's shift of the barrier had the measured sign in 9 of 9 cases in HSE06, as a median over sites, though 7 of those medians were under 0.1 eV. No formation energy or size of a shift was checked. Where this model's barriers differ from a real gate's, a defect inside the oxide can take another charge there, and its energy differs by about its charge times that. In r²SCAN, doubling the cell's area (at one k-point) lowered the formation energies of charged defects inside the oxide by 0.07 to 0.21 eV in HfO₂ (four cases, averaging 3.5% of their mean size) and by 0.4 to 0.5 eV in SiO₂ (three, 23%). It moved two in amorphous Al₂O₃ by −0.1 and +0.7 eV, the second of which had rebuilt the small cell's glass, and two at an interface by up to 0.06 eV. A harder search, from other random starts, agreed within 0.02 eV in 22 of 23 sampled cases, and lowered one O vacancy in a glass by 1.4 eV (23%). Both used only PET-MAD. Further starts from another learned potential lowered 5 of 50 cases by over 0.1 eV, by a median of 0.4 eV (19%) and up to 4.8, and the method says whether this case had those. No search annealed, so a lower form can still be missed, above all in a glass.", "notes": ["The clean oxide has filled states of its own in its gap, 0.6 eV under the Fermi level in r²SCAN.", "In r²SCAN a level near it lies at the Fermi level and is partly filled, so its charge there isn't a whole one, and depends on the smearing and on this density of defects."], "conventions": "A formation energy exchanges atoms with hcp Ti and hcp Hf. A solid element has its r²SCAN structure and no spin, and a hybrid's energy for a metal is a doubtful zero. Edges and peaks count from the Fermi level, and the near atoms' places from the defect, with z rising through the oxide from interface 1 to 2. The barrier runs from the Fermi level to the oxide's conduction edge, and HSE06's is for its own relaxed stack. The bands' shift fades towards a far electrode because the two are shorted. A peak is one in the density of Kohn–Sham states on the oxide's atoms near the defect, between −5 and +2.8 eV, and isn't a charge transition level. An orbital of both spins that lay wholly on those atoms would count as two states. The defect's charge state counts from the clean site, and is inferred from the count of electrons, the spin and the electrode's gain of Bader electrons, where those agree. Other charge states are given if they were found within 0.7 eV in r²SCAN, or 0.35 in HSE06. The electrode's gain is a tenth to four fifths of the charge, since the oxide's polarisation offsets part of it, and its outer layer can take part.", "the_site_in_the_clean_stack_in_r²SCAN": [{"atom": "Hf204", "bonds_angstrom": ["O 2.04", "O 2.05", "O 2.13", "O 2.14", "O 2.15", "O 2.22", "O 2.26"], "bader_charge": 2.73}], "formation_energy_eV": {"HSE06": 0.85, "LAK": 1.11, "r²SCAN": 1.32}, "inferred_charge_state": {"HSE06": "−1", "LAK": "−1", "r²SCAN": "not clear"}, "agreement_of_the_functionals": {"formation_energy": "the same sign in all, with a spread of 0.47 eV, or 43% of its mean size"}, "relaxed_structure": {"HSE06": {"bonds_angstrom": {"Ti289": {"O212": 1.98, "O188": 2.02, "O200": 2.09, "O190": 2.14, "O216": 2.21, "O220": 2.23, "O194": 2.38}}, "largest_move_of_a_host_atom_angstrom": {"within 5 Å": 0.06, "beyond": 0.08}, "near_atoms_angstrom": {"Ti289": [0.0, 0.0, 0.0], "O212": [0.01, -1.64, 1.12], "O188": [0.97, -0.96, -1.5], "O200": [-1.68, -1.03, -0.69], "O190": [-1.17, 1.4, -1.12], "O216": [1.38, 0.91, 1.47], "O220": [-1.31, 0.91, 1.57], "O194": [1.51, 1.48, -1.09], "Hf208": [-1.68, -2.7, 0.44], "Hf183": [-2.58, 0.04, -2.15], "Hf205": [-2.49, 2.26, 0.42], "Hf226": [0.14, 2.27, 2.52], "Hf184": [2.67, 0.08, -2.11], "Hf178": [0.12, 2.26, -2.55], "Hf206": [2.77, 2.27, 0.44], "O209": [-0.81, 3.37, 1.1], "O223": [-2.61, -1.69, 1.96]}}, "r²SCAN": {"bonds_angstrom": {"Ti289": {"O212": 1.98, "O188": 2.02, "O200": 2.1, "O190": 2.14, "O216": 2.2, "O220": 2.23, "O194": 2.36}}, "largest_move_of_a_host_atom_angstrom": {"within 5 Å": 0.06, "beyond": 0.07}}}, "electrons": {"HSE06": {"oxide_edges_nearest_the_defect_in_the_clean_stack_eV": {"valence": -4.62}, "those_edges_as_the_layer_of_defects_shifts_them_eV": {"valence": -4.28, "conduction": 1.4}, "peaks_that_it_adds_in_that_gap": [{"eV": -1.56, "state": "filled", "states_on_the_near_atoms": 1.0, "mostly_on": ["Ti289"]}, {"eV": 1.36, "state": "empty", "states_on_the_near_atoms": 0.8, "mostly_on": ["Ti289"]}], "bader_electrons_gained_by_the_electrode": -0.47, "bader_charges": {"Ti289": 2.1, "O212": -1.33, "O188": -1.35, "O200": -1.34, "O190": -1.4, "O216": -1.4, "O220": -1.39}, "their_changes_from_the_clean_stack": {"O212": 0.02, "O188": 0.02, "O200": 0.02, "O190": 0.01, "O216": 0.01, "O220": 0.02}, "spin_on_the_near_atoms_muB": 0.98, "shift_of_the_oxide's_bands_eV_by_distance_from_that_interface": {"5 Å": 0.18, "8 Å": 0.3, "11 Å": 0.35, "14 Å": 0.29, "17 Å": 0.17}}, "LAK": {"oxide_edges_nearest_the_defect_in_the_clean_stack_eV": {"valence": -3.95}, "those_edges_as_the_layer_of_defects_shifts_them_eV": {"valence": -3.58, "conduction": 1.22}, "peaks_that_it_adds_in_that_gap": [{"eV": -0.28, "state": "filled", "states_on_the_near_atoms": 1.0, "mostly_on": ["Ti289"]}, {"eV": 0.71, "state": "empty", "states_on_the_near_atoms": 0.9, "mostly_on": ["Ti289"]}], "bader_electrons_gained_by_the_electrode": -0.45, "bader_charges": {"Ti289": 2.09, "O212": -1.33, "O188": -1.35, "O200": -1.34, "O190": -1.4, "O216": -1.4, "O220": -1.39}, "their_changes_from_the_clean_stack": {"O212": 0.03, "O188": 0.03, "O200": 0.03, "O190": 0.01, "O216": 0.01, "O220": 0.02}, "spin_on_the_near_atoms_muB": 0.95, "shift_of_the_oxide's_bands_eV_by_distance_from_that_interface": {"5 Å": 0.2, "8 Å": 0.32, "11 Å": 0.37, "15 Å": 0.3, "17 Å": 0.19}}, "r²SCAN": {"oxide_edges_nearest_the_defect_in_the_clean_stack_eV": {"valence": -3.8}, "those_edges_as_the_layer_of_defects_shifts_them_eV": {"valence": -3.49, "conduction": 1.09}, "peaks_that_it_adds_in_that_gap": [{"eV": -0.24, "state": "at the Fermi level", "states_on_the_near_atoms": 1.0, "mostly_on": ["Ti289"]}, {"eV": 0.61, "state": "empty", "states_on_the_near_atoms": 0.9, "mostly_on": ["Ti289"]}], "bader_electrons_gained_by_the_electrode": -0.42, "bader_charges": {"Ti289": 2.07, "O212": -1.3, "O188": -1.32, "O200": -1.31, "O190": -1.38, "O216": -1.37, "O220": -1.37}, "their_changes_from_the_clean_stack": {"O212": 0.03, "O188": 0.02, "O200": 0.03, "O190": 0.01, "O216": 0.01, "O220": 0.02}, "spin_on_the_near_atoms_muB": 0.92, "shift_of_the_oxide's_bands_eV_by_distance_from_that_interface": {"5 Å": 0.16, "8 Å": 0.27, "11 Å": 0.31, "15 Å": 0.26, "17 Å": 0.16}}}, "run_times": ["search of the defect's forms with the learned potential PET-MAD (288 atoms): 113 s on 16 vCPUs (Intel Xeon).", "relaxation with r²SCAN (288 atoms): 193 s on 16 vCPUs (AMD EPYC).", "single point with r²SCAN, 3 runs (288 atoms): 371 to 2,940 s each on 32 vCPUs (AMD EPYC, AMD EPYC 9755).", "relaxation with r²SCAN, 4 runs (288 atoms): 919 to 2,815 s each on 32 vCPUs (AMD EPYC, AMD EPYC 9755).", "relaxations with a learned potential, and not DFT (288 atoms): 9 s on one shared H100.", "single point with r²SCAN (288 atoms): 2,248 s on 60 vCPUs (Intel Xeon).", "single point with HSE06, 2 runs (288 atoms): 215 to 234 s each on one H200.", "relaxation with HSE06 (288 atoms): 38 s on one H200.", "run in the DFT code that needed a larger machine (288 atoms): 4,402 s on 60 vCPUs (AMD EPYC).", "relaxation with HSE06, 2 runs (288 atoms): 73 to 93 s each on one H100.", "relaxation with HSE06, 2 runs (288 atoms): 3,969 to 5,424 s each on 60 vCPUs (AMD EPYC).", "single point with HSE06 (288 atoms): 338 s on one H100.", "single point with LAK, 2 runs (288 atoms): 1,003 to 1,609 s each on 32 vCPUs (AMD EPYC, Intel Xeon)."]}